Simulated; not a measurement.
{"material": "amorphous Si₀.₆Zr₀.₄O₂ on Ge", "family": "amorphous insulators on silicon, germanium and other cubic channels", "design": {"channel": "Ge", "host": "Si", "guest": "Zr", "share": 0.4, "nitrogen": 0}, "what": "one periodic stack of amorphous Si₀.₆Zr₀.₄O₂ and Ge(001), with two interfaces", "formula": "Zr18Ge88O106Si27", "method": "A stack is periodic, with two abrupt interfaces on Ge(001), and has no native oxide, interlayer, hydrogen or fixed charge. The insulator has just enough extra anions to take the electrons of the faces' cut bonds. The insulator was melted and quenched between the faces by the learned potential PET-MAD, with every mass set to 25 u, under restraints that keep the channel whole, its back bonds free of anions, the anions apart and the film unpolarised. Then r²SCAN relaxed it for up to about eight steps at one k-point, with the channel's inner planes held, and lined up the two sides by the potentials at their atoms. The insulator's edges are medians over 6 cells of the glass alone, which PET-MAD quenched and r²SCAN relaxed. They are from PBE0 with 1/ε∞ of exact exchange, in one snapshot of PET-MAD's zero-point and 300 K vibrations. The channel's edges are HSE06's at r²SCAN's lattice, with the valence edge raised as spin–orbit coupling raises r²SCAN's. The code is our DFT code, but for the channel's lattice and spin–orbit shift and the glass's ε∞, which are VASP's.", "check_against_measurements": {"summary": "This method failed its check, against internal photoemission from one group on 12 channels and photoemission from seven groups on silicon. Between channels, a change in the insulator's conduction edge over the channel's valence edge was 0.68 eV off (root mean square), where 0.5 was allowed and predicting no change gives 0.70. A change of insulator was 0.69 eV off for electrons, against 0.64, and 0.87 for holes, against 0.92. Without silica, both were about twice as far off as predicting no change. Against internal photoemission, the conduction edges of insulators other than silica lay 0.5 eV too low on silicon, on average, and 0.5 eV too high on germanium. Barriers for holes were 0.7 eV too high on average, and Al₂O₃'s and HfO₂'s on silicon 0.9 to 2.3 eV too high. Nine of the alloy channels weren't compared, SiGe among them. The channel's gap, which the barrier for electrons subtracts, is unchecked, as are the density, the permittivity and the bonds.", "properties": {}}, "caveats": ["The potential feels no long-range field, and it sets where the ions near the interface end up, and so the interface's dipole. Melting eight pairs again in r²SCAN moved their mean barriers by up to 0.7 eV, and the standard errors leave that out.", "A stack has a gap if r²SCAN gives it over 0.3 eV at its one k-point. The others are averaged in, and the mean is unsound if they are the majority.", "By our own rule, a cell is partly crystallised if its cations' strongest Bragg peak is over half a perfect crystal's. Glassy ones have 0.15 to 0.4 of it, and some lie between.", "The hybrid's gaps of these glasses can miss those of real films by about 2 eV either way. Silica's is 9.9 eV against a measured 8.9 (Afanas'ev and Stesmans, 2000)."], "this_stack": {"electron_barrier_ev": 3.398, "hole_barrier_ev": 3.73, "r2scan_gap_at_one_k_point_ev": 0.506}, "mean_of_all_stacks": {"electron_barrier_ev": 3.437, "hole_barrier_ev": 3.695, "percent_with_a_gap": 70.0}, "partly_crystallised": false, "strongest_bragg_peak_of_the_cations": 0.143, "mean_atom_of_the_channel_faces": {"bonds_to_insulator_anions": 1.938, "bonds_to_insulator_cations": 0.0, "bonds_along_the_face": 0.0, "share_with_under_four_bonds": 0.062}, "largest_force_left_ev_angstrom": 0.086, "quench_ps": 13.8, "structure_from_learned_potential": {"lattice_angstrom": [[11.361, 0.0, 0.0], [0.0, 11.361, 0.0], [0.0, 0.0, 33.06]], "sites_fractional": [["Ge", 0.0295, 0.0015, 0.425], ["Ge", 0.2188, 0.2264, 0.4252], ["Ge", 0.0267, 0.5218, 0.4462], ["Ge", 0.2295, 0.7458, 0.4268], ["Ge", 0.5343, 0.0126, 0.4289], ["Ge", 0.7367, 0.2319, 0.4286], ["Ge", 0.5459, 0.5268, 0.4294], ["Ge", 0.7479, 0.7452, 0.4298], ["Ge", 0.1165, 0.385, 0.3888], ["Ge", 0.3784, 0.1202, 0.3892], ["Ge", 0.1285, 0.8701, 0.3785], ["Ge", 0.3802, 0.6253, 0.3913], ["Ge", 0.6355, 0.3782, 0.3849], ["Ge", 0.8796, 0.1201, 0.3874], ["Ge", 0.6353, 0.8759, 0.3843], ["Ge", 0.8902, 0.6203, 0.3911], ["Ge", 0.0001, 0.2529, 0.345], ["Ge", 0.2569, 0.0029, 0.3426], ["Ge", 0.9944, 0.7466, 0.3425], ["Ge", 0.2539, 0.5, 0.3462], ["Ge", 0.4996, 0.2515, 0.3455], ["Ge", 0.7551, 0.0026, 0.3428], ["Ge", 0.5, 0.7509, 0.3454], ["Ge", 0.7598, 0.5061, 0.3444], ["Ge", 0.125, 0.125, 0.3007], ["Ge", 0.375, 0.375, 0.3007], ["Ge", 0.125, 0.625, 0.3007], ["Ge", 0.375, 0.875, 0.3007], ["Ge", 0.625, 0.125, 0.3007], ["Ge", 0.875, 0.375, 0.3007], ["Ge", 0.625, 0.625, 0.3007], ["Ge", 0.875, 0.875, 0.3007], ["Ge", 0.0, 0.0, 0.2577], ["Ge", 0.25, 0.25, 0.2577], ["Ge", 0.0, 0.5, 0.2577], ["Ge", 0.25, 0.75, 0.2577], ["Ge", 0.5, 0.0, 0.2577], ["Ge", 0.75, 0.25, 0.2577], ["Ge", 0.5, 0.5, 0.2577], ["Ge", 0.75, 0.75, 0.2577], ["Ge", 0.125, 0.375, 0.2148], ["Ge", 0.375, 0.125, 0.2148], ["Ge", 0.125, 0.875, 0.2148], ["Ge", 0.375, 0.625, 0.2148], ["Ge", 0.625, 0.375, 0.2148], ["Ge", 0.875, 0.125, 0.2148], ["Ge", 0.625, 0.875, 0.2148], ["Ge", 0.875, 0.625, 0.2148], ["Ge", 0.0, 0.25, 0.1718], ["Ge", 0.25, 0.0, 0.1718], ["Ge", 0.0, 0.75, 0.1718], ["Ge", 0.25, 0.5, 0.1718], ["Ge", 0.5, 0.25, 0.1718], ["Ge", 0.75, 0.0, 0.1718], ["Ge", 0.5, 0.75, 0.1718], ["Ge", 0.75, 0.5, 0.1718], ["Ge", 0.125, 0.125, 0.1289], ["Ge", 0.375, 0.375, 0.1289], ["Ge", 0.125, 0.625, 0.1289], ["Ge", 0.375, 0.875, 0.1289], ["Ge", 0.625, 0.125, 0.1289], ["Ge", 0.875, 0.375, 0.1289], ["Ge", 0.625, 0.625, 0.1289], ["Ge", 0.875, 0.875, 0.1289], ["Ge", 0.9912, 0.0023, 0.0832], ["Ge", 0.2523, 0.2484, 0.0856], ["Ge", 0.0004, 0.4986, 0.0861], ["Ge", 0.2525, 0.7489, 0.087], ["Ge", 0.4968, 0.0064, 0.0841], ["Ge", 0.7483, 0.2496, 0.0815], ["Ge", 0.5038, 0.5012, 0.0863], ["Ge", 0.7515, 0.7534, 0.0851], ["Ge", 0.1238, 0.3694, 0.0443], ["Ge", 0.3839, 0.1435, 0.0389], ["Ge", 0.1246, 0.8706, 0.0462], ["Ge", 0.3834, 0.6298, 0.045], ["Ge", 0.6292, 0.3911, 0.0396], ["Ge", 0.8611, 0.1166, 0.0344], ["Ge", 0.6171, 0.8742, 0.0434], ["Ge", 0.8882, 0.6333, 0.0437], ["Ge", 0.9863, 0.2641, 0.9982], ["Ge", 0.2498, 0.9999, 0.0084], ["Ge", 0.0487, 0.7163, 0.9991], ["Ge", 0.2585, 0.4987, 0.0079], ["Ge", 0.4779, 0.3079, 0.9941], ["Ge", 0.7173, 0.9832, 0.9908], ["Ge", 0.5154, 0.7361, 0.9972], ["Ge", 0.7436, 0.5427, 0.9993], ["O", 0.2207, 0.4854, 0.6825], ["O", 0.6627, 0.9205, 0.8278], ["O", 0.8911, 0.8992, 0.8827], ["O", 0.6457, 0.8886, 0.7392], ["O", 0.8385, 0.7738, 0.7156], ["Zr", 0.1223, 0.6412, 0.9079], ["Zr", 0.7447, 0.5654, 0.747], ["O", 0.4353, 0.9571, 0.7969], ["O", 0.5218, 0.256, 0.6095], ["Si", 0.981, 0.795, 0.7209], ["O", 0.3285, 0.077, 0.5047], ["O", 0.3609, 0.4071, 0.9785], ["O", 0.0215, 0.8407, 0.6755], ["Zr", 0.8299, 0.7587, 0.9174], ["O", 0.5686, 0.2757, 0.9515], ["O", 0.5606, 0.0307, 0.5938], ["Si", 0.585, 0.1482, 0.9275], ["O", 0.1201, 0.1734, 0.6035], ["Zr", 0.0435, 0.5033, 0.6961], ["O", 0.6147, 0.1275, 0.7192], ["O", 0.3957, 0.8936, 0.5649], ["O", 0.7258, 0.1134, 0.7962], ["O", 0.842, 0.638, 0.7976], ["O", 0.3168, 0.9926, 0.717], ["O", 0.1448, 0.0563, 0.9745], ["O", 0.8469, 0.2287, 0.8481], ["O", 0.1297, 0.8588, 0.8633], ["Zr", 0.1776, 0.6047, 0.7752], ["Zr", 0.0138, 0.0486, 0.6479], ["Zr", 0.0517, 0.046, 0.7744], ["Zr", 0.5518, 0.3106, 0.7399], ["O", 0.58, 0.4403, 0.5535], ["Si", 0.2564, 0.2039, 0.5933], ["O", 0.8692, 0.7298, 0.6119], ["O", 0.9522, 0.2709, 0.5574], ["Si", 0.1248, 0.132, 0.9336], ["Si", 0.3512, 0.8375, 0.9383], ["O", 0.013, 0.1002, 0.7108], ["O", 0.6664, 0.556, 0.6162], ["O", 0.9225, 0.9632, 0.606], ["O", 0.3111, 0.0994, 0.8441], ["O", 0.0027, 0.7438, 0.9485], ["O", 0.475, 0.1789, 0.7734], ["O", 0.2395, 0.5319, 0.8832], ["O", 0.3437, 0.7223, 0.5126], ["Si", 0.7274, 0.1234, 0.69], ["O", 0.2602, 0.608, 0.581], ["O", 0.6281, 0.129, 0.4447], ["O", 0.0374, 0.2369, 0.9484], ["O", 0.2732, 0.2853, 0.4704], ["O", 0.6328, 0.6419, 0.9843], ["O", 0.4866, 0.6437, 0.5713], ["O", 0.347, 0.6429, 0.7762], ["O", 0.3413, 0.096, 0.5947], ["O", 0.0739, 0.6412, 0.8201], ["O", 0.4575, 0.2736, 0.5168], ["O", 0.373, 0.4951, 0.5244], ["O", 0.6993, 0.1929, 0.5647], ["O", 0.2426, 0.7993, 0.6669], ["Si", 0.2896, 0.9373, 0.6728], ["O", 0.868, 0.3824, 0.9025], ["O", 0.0131, 0.3334, 0.6973], ["O", 0.973, 0.0233, 0.8293], ["Si", 0.4279, 0.983, 0.5998], ["Si", 0.4444, 0.3357, 0.6388], ["O", 0.1651, 0.6115, 0.9846], ["O", 0.7979, 0.2777, 0.4746], ["Si", 0.0217, 0.9485, 0.8697], ["O", 0.0576, 0.0517, 0.9012], ["Zr", 0.3085, 0.9122, 0.8465], ["Zr", 0.328, 0.0768, 0.7707], ["O", 0.6405, 0.6412, 0.4457], ["O", 0.9363, 0.4511, 0.8298], ["Zr", 0.8261, 0.1917, 0.5264], ["Si", 0.4876, 0.413, 0.5172], ["Si", 0.4589, 0.5611, 0.7905], ["O", 0.3478, 0.94, 0.9049], ["O", 0.4361, 0.5222, 0.8379], ["O", 0.5972, 0.0533, 0.9652], ["O", 0.8431, 0.0269, 0.5097], ["O", 0.7803, 0.8762, 0.9595], ["Si", 0.9266, 0.3355, 0.8612], ["Si", 0.9489, 0.2284, 0.72], ["Zr", 0.1012, 0.3294, 0.7974], ["Si", 0.6213, 0.1558, 0.6029], ["O", 0.9963, 0.893, 0.7542], ["O", 0.6931, 0.1188, 0.898], ["Si", 0.9375, 0.5989, 0.8307], ["O", 0.1157, 0.12, 0.4432], ["O", 0.4773, 0.7709, 0.9467], ["Zr", 0.596, 0.02, 0.7755], ["Si", 0.8883, 0.8951, 0.4991], ["O", 0.0701, 0.3994, 0.6128], ["Si", 0.3611, 0.6256, 0.5468], ["O", 0.8922, 0.384, 0.9832], ["O", 0.064, 0.68, 0.7301], ["O", 0.0631, 0.2919, 0.8547], ["O", 0.5119, 0.9279, 0.472], ["O", 0.6504, 0.6182, 0.704], ["Zr", 0.5937, 0.7623, 0.8381], ["O", 0.0868, 0.8115, 0.601], ["Si", 0.7323, 0.8699, 0.7018], ["O", 0.3483, 0.3221, 0.8652], ["Zr", 0.2182, 0.4933, 0.624], ["O", 0.8178, 0.5648, 0.9498], ["Zr", 0.7575, 0.6542, 0.6544], ["O", 0.9973, 0.9126, 0.4672], ["O", 0.7901, 0.8149, 0.4754], ["O", 0.8689, 0.5526, 0.6946], ["O", 0.4461, 0.4711, 0.6211], ["Si", 0.3441, 0.187, 0.8811], ["O", 0.4621, 0.444, 0.7631], ["O", 0.6849, 0.8147, 0.6607], ["O", 0.933, 0.2033, 0.6347], ["O", 0.0909, 0.6248, 0.6464], ["O", 0.8133, 0.2239, 0.7071], ["O", 0.7973, 0.9968, 0.6915], ["O", 0.186, 0.1898, 0.7742], ["O", 0.198, 0.9637, 0.7928], ["O", 0.0437, 0.4988, 0.9322], ["Zr", 0.3682, 0.8999, 0.5047], ["Si", 0.9449, 0.8297, 0.5893], ["Zr", 0.7851, 0.0667, 0.8491], ["O", 0.541, 0.4406, 0.4729], ["O", 0.2506, 0.261, 0.5488], ["O", 0.2512, 0.7443, 0.9262], ["O", 0.477, 0.3232, 0.685], ["O", 0.409, 0.941, 0.6461], ["O", 0.3031, 0.3068, 0.6257], ["Si", 0.551, 0.5308, 0.5909], ["O", 0.2615, 0.868, 0.4561], ["O", 0.9663, 0.2303, 0.7693], ["Si", 0.3169, 0.4554, 0.8525], ["O", 0.0805, 0.4673, 0.7564], ["O", 0.6913, 0.7226, 0.8847], ["Si", 0.0107, 0.2735, 0.6018], ["O", 0.4284, 0.7828, 0.8501], ["O", 0.6955, 0.1495, 0.6439], ["Si", 0.3274, 0.2164, 0.5097], ["O", 0.1829, 0.013, 0.6535], ["O", 0.2349, 0.449, 0.8105], ["O", 0.6972, 0.4011, 0.7514], ["O", 0.5851, 0.6336, 0.7913], ["Si", 0.9129, 0.4568, 0.9405], ["O", 0.2463, 0.1842, 0.917], ["O", 0.4687, 0.1455, 0.8996], ["O", 0.9369, 0.6487, 0.8775], ["O", 0.1332, 0.6392, 0.4474], ["O", 0.9297, 0.8286, 0.54], ["Si", 0.1169, 0.765, 0.6461], ["O", 0.3356, 0.8939, 0.9837]]}, "structure_after_r2scan": {"lattice_angstrom": [[11.361, 0.0, 0.0], [0.0, 11.361, 0.0], [0.0, 0.0, 33.06]], "sites_fractional": [["Ge", 0.0252, 0.0007, 0.4263], ["Ge", 0.213, 0.2256, 0.4264], ["Ge", 0.0292, 0.526, 0.4519], ["Ge", 0.2281, 0.7475, 0.4278], ["Ge", 0.532, 0.0112, 0.4308], ["Ge", 0.7326, 0.2305, 0.4295], ["Ge", 0.5404, 0.5264, 0.4299], ["Ge", 0.7444, 0.7417, 0.4303], ["Ge", 0.1103, 0.3881, 0.3892], ["Ge", 0.3754, 0.1194, 0.3895], ["Ge", 0.1245, 0.8694, 0.3795], ["Ge", 0.3766, 0.6257, 0.3917], ["Ge", 0.632, 0.3773, 0.386], ["Ge", 0.8766, 0.1201, 0.3884], ["Ge", 0.632, 0.8749, 0.3841], ["Ge", 0.891, 0.6141, 0.3912], ["Ge", 0.9996, 0.2519, 0.3454], ["Ge", 0.254, 0.0009, 0.3432], ["Ge", 0.9921, 0.7444, 0.343], ["Ge", 0.251, 0.4986, 0.3466], ["Ge", 0.4981, 0.2502, 0.3458], ["Ge", 0.7541, 0.0016, 0.3432], ["Ge", 0.4982, 0.7485, 0.3454], ["Ge", 0.7576, 0.5042, 0.3449], ["Ge", 0.125, 0.125, 0.3007], ["Ge", 0.375, 0.375, 0.3007], ["Ge", 0.125, 0.625, 0.3007], ["Ge", 0.375, 0.875, 0.3007], ["Ge", 0.625, 0.125, 0.3007], ["Ge", 0.875, 0.375, 0.3007], ["Ge", 0.625, 0.625, 0.3007], ["Ge", 0.875, 0.875, 0.3007], ["Ge", 0.0, 0.0, 0.2577], ["Ge", 0.25, 0.25, 0.2577], ["Ge", 0.0, 0.5, 0.2577], ["Ge", 0.25, 0.75, 0.2577], ["Ge", 0.5, 0.0, 0.2577], ["Ge", 0.75, 0.25, 0.2577], ["Ge", 0.5, 0.5, 0.2577], ["Ge", 0.75, 0.75, 0.2577], ["Ge", 0.125, 0.375, 0.2148], ["Ge", 0.375, 0.125, 0.2148], ["Ge", 0.125, 0.875, 0.2148], ["Ge", 0.375, 0.625, 0.2148], ["Ge", 0.625, 0.375, 0.2148], ["Ge", 0.875, 0.125, 0.2148], ["Ge", 0.625, 0.875, 0.2148], ["Ge", 0.875, 0.625, 0.2148], ["Ge", 0.0, 0.25, 0.1718], ["Ge", 0.25, 0.0, 0.1718], ["Ge", 0.0, 0.75, 0.1718], ["Ge", 0.25, 0.5, 0.1718], ["Ge", 0.5, 0.25, 0.1718], ["Ge", 0.75, 0.0, 0.1718], ["Ge", 0.5, 0.75, 0.1718], ["Ge", 0.75, 0.5, 0.1718], ["Ge", 0.125, 0.125, 0.1289], ["Ge", 0.375, 0.375, 0.1289], ["Ge", 0.125, 0.625, 0.1289], ["Ge", 0.375, 0.875, 0.1289], ["Ge", 0.625, 0.125, 0.1289], ["Ge", 0.875, 0.375, 0.1289], ["Ge", 0.625, 0.625, 0.1289], ["Ge", 0.875, 0.875, 0.1289], ["Ge", 0.989, 0.0026, 0.0835], ["Ge", 0.2533, 0.2459, 0.0867], ["Ge", 0.9995, 0.4984, 0.0863], ["Ge", 0.2505, 0.7499, 0.0875], ["Ge", 0.4956, 0.0063, 0.085], ["Ge", 0.7479, 0.2492, 0.0821], ["Ge", 0.5046, 0.5012, 0.0868], ["Ge", 0.7505, 0.7532, 0.0857], ["Ge", 0.1229, 0.3645, 0.0461], ["Ge", 0.3812, 0.14, 0.0391], ["Ge", 0.1186, 0.8684, 0.0465], ["Ge", 0.381, 0.6287, 0.0462], ["Ge", 0.6286, 0.3886, 0.0399], ["Ge", 0.8587, 0.1172, 0.0339], ["Ge", 0.6123, 0.871, 0.0445], ["Ge", 0.8867, 0.6347, 0.0437], ["Ge", 0.9867, 0.2645, 0.9993], ["Ge", 0.2461, 0.9964, 0.0103], ["Ge", 0.0439, 0.7163, 0.9982], ["Ge", 0.2555, 0.4945, 0.0115], ["Ge", 0.4742, 0.3058, 0.9965], ["Ge", 0.7124, 0.9815, 0.9933], ["Ge", 0.5117, 0.732, 0.9986], ["Ge", 0.7418, 0.5428, 0.0009], ["O", 0.2108, 0.4817, 0.6837], ["O", 0.6574, 0.9199, 0.8291], ["O", 0.8816, 0.8991, 0.8867], ["O", 0.6463, 0.8903, 0.7414], ["O", 0.8323, 0.7719, 0.7156], ["Zr", 0.1136, 0.6541, 0.8999], ["Zr", 0.7349, 0.5594, 0.7479], ["O", 0.43, 0.9548, 0.799], ["O", 0.5144, 0.257, 0.6092], ["Si", 0.9744, 0.79, 0.7221], ["O", 0.3261, 0.0765, 0.5057], ["O", 0.3582, 0.4048, 0.9813], ["O", 0.0168, 0.8355, 0.677], ["Zr", 0.8185, 0.7542, 0.9201], ["O", 0.5631, 0.2716, 0.9536], ["O", 0.5576, 0.03, 0.5982], ["Si", 0.5786, 0.1442, 0.9301], ["O", 0.1133, 0.1656, 0.6047], ["Zr", 0.0348, 0.499, 0.698], ["O", 0.6122, 0.1262, 0.7208], ["O", 0.3961, 0.8928, 0.566], ["O", 0.7084, 0.1215, 0.8012], ["O", 0.8387, 0.6341, 0.7962], ["O", 0.307, 0.9757, 0.7183], ["O", 0.1398, 0.0486, 0.9758], ["O", 0.8474, 0.2218, 0.8519], ["O", 0.1165, 0.8448, 0.8669], ["Zr", 0.17, 0.6, 0.7779], ["Zr", 0.0077, 0.041, 0.6492], ["Zr", 0.0443, 0.0388, 0.7766], ["Zr", 0.5408, 0.3071, 0.7399], ["O", 0.5695, 0.4442, 0.5549], ["Si", 0.249, 0.198, 0.5942], ["O", 0.8596, 0.7264, 0.613], ["O", 0.9459, 0.2625, 0.559], ["Si", 0.1218, 0.1258, 0.9352], ["Si", 0.3404, 0.8288, 0.9411], ["O", 0.0081, 0.0928, 0.7125], ["O", 0.653, 0.5545, 0.6186], ["O", 0.9138, 0.9586, 0.6074], ["O", 0.3059, 0.0971, 0.8466], ["O", 0.9976, 0.7429, 0.9476], ["O", 0.4624, 0.1736, 0.7725], ["O", 0.2389, 0.5411, 0.8815], ["O", 0.3322, 0.723, 0.5147], ["Si", 0.7233, 0.1243, 0.6906], ["O", 0.2466, 0.6093, 0.5833], ["O", 0.6258, 0.1269, 0.4464], ["O", 0.0349, 0.2314, 0.9496], ["O", 0.2659, 0.2849, 0.4719], ["O", 0.6302, 0.6396, 0.9852], ["O", 0.4726, 0.6452, 0.5742], ["O", 0.3388, 0.6399, 0.7789], ["O", 0.3366, 0.0925, 0.5972], ["O", 0.068, 0.6308, 0.8252], ["O", 0.4492, 0.2762, 0.5186], ["O", 0.361, 0.4954, 0.5273], ["O", 0.693, 0.1913, 0.5656], ["O", 0.2354, 0.7893, 0.6663], ["Si", 0.2823, 0.9264, 0.673], ["O", 0.8713, 0.3787, 0.9058], ["O", 0.0126, 0.3273, 0.7004], ["O", 0.9653, 0.0135, 0.8311], ["Si", 0.4249, 0.9804, 0.6017], ["Si", 0.4344, 0.3325, 0.6388], ["O", 0.1521, 0.6039, 0.9939], ["O", 0.7942, 0.2763, 0.4757], ["Si", 0.0122, 0.9419, 0.8723], ["O", 0.0586, 0.0463, 0.9015], ["Zr", 0.3036, 0.9115, 0.8486], ["Zr", 0.32, 0.0663, 0.7701], ["O", 0.6361, 0.6402, 0.4461], ["O", 0.922, 0.4475, 0.8319], ["Zr", 0.8194, 0.1879, 0.5269], ["Si", 0.477, 0.4161, 0.5185], ["Si", 0.4526, 0.5575, 0.7912], ["O", 0.3343, 0.9312, 0.9075], ["O", 0.4344, 0.5149, 0.8382], ["O", 0.5904, 0.0488, 0.9676], ["O", 0.8354, 0.0234, 0.5103], ["O", 0.7722, 0.871, 0.9625], ["Si", 0.9233, 0.3329, 0.8634], ["Si", 0.9464, 0.2214, 0.7218], ["Zr", 0.0986, 0.3224, 0.7979], ["Si", 0.6155, 0.1575, 0.6043], ["O", 0.9888, 0.8872, 0.756], ["O", 0.6889, 0.1159, 0.9013], ["Si", 0.9259, 0.5938, 0.8315], ["O", 0.1121, 0.1187, 0.4447], ["O", 0.4666, 0.7611, 0.9483], ["Zr", 0.5901, 0.0215, 0.7771], ["Si", 0.883, 0.8924, 0.4996], ["O", 0.0626, 0.392, 0.6146], ["Si", 0.348, 0.6266, 0.5491], ["O", 0.9063, 0.3945, 0.9849], ["O", 0.0555, 0.6747, 0.7327], ["O", 0.0606, 0.2936, 0.8554], ["O", 0.5113, 0.9256, 0.4738], ["O", 0.6417, 0.6162, 0.7052], ["Zr", 0.5871, 0.7618, 0.8387], ["O", 0.0769, 0.8061, 0.6018], ["Si", 0.727, 0.8698, 0.7025], ["O", 0.3418, 0.3218, 0.8687], ["Zr", 0.2097, 0.4887, 0.6251], ["O", 0.8157, 0.5654, 0.9507], ["Zr", 0.7482, 0.6523, 0.6556], ["O", 0.994, 0.9117, 0.4688], ["O", 0.7863, 0.8113, 0.4758], ["O", 0.86, 0.5479, 0.6964], ["O", 0.4331, 0.4691, 0.6223], ["Si", 0.3392, 0.185, 0.8835], ["O", 0.4537, 0.4424, 0.7629], ["O", 0.6752, 0.8124, 0.6624], ["O", 0.9283, 0.197, 0.6372], ["O", 0.0781, 0.6189, 0.648], ["O", 0.8109, 0.2207, 0.7093], ["O", 0.7913, 0.9963, 0.6908], ["O", 0.1807, 0.1803, 0.7754], ["O", 0.1912, 0.9569, 0.7964], ["O", 0.0431, 0.5135, 0.9288], ["Zr", 0.3658, 0.8996, 0.5059], ["Si", 0.9353, 0.8258, 0.59], ["Zr", 0.7762, 0.0641, 0.852], ["O", 0.53, 0.4444, 0.4744], ["O", 0.2424, 0.2556, 0.55], ["O", 0.2371, 0.7365, 0.9313], ["O", 0.4656, 0.3174, 0.6851], ["O", 0.4032, 0.934, 0.6474], ["O", 0.2937, 0.302, 0.6266], ["Si", 0.5382, 0.5318, 0.5925], ["O", 0.2622, 0.8699, 0.4568], ["O", 0.9615, 0.2217, 0.7714], ["Si", 0.3127, 0.4536, 0.8534], ["O", 0.0726, 0.4635, 0.7589], ["O", 0.6792, 0.7244, 0.8864], ["Si", 0.004, 0.266, 0.6034], ["O", 0.422, 0.7814, 0.8519], ["O", 0.6889, 0.1602, 0.6456], ["Si", 0.3213, 0.2159, 0.5107], ["O", 0.1768, 0.0054, 0.6547], ["O", 0.2314, 0.4429, 0.8113], ["O", 0.6871, 0.3953, 0.752], ["O", 0.5784, 0.6304, 0.7921], ["Si", 0.9176, 0.4633, 0.9411], ["O", 0.2439, 0.1797, 0.9199], ["O", 0.4636, 0.1401, 0.9015], ["O", 0.917, 0.6507, 0.8767], ["O", 0.1317, 0.6442, 0.4505], ["O", 0.9221, 0.8255, 0.5408], ["Si", 0.1079, 0.7579, 0.6465], ["O", 0.331, 0.8873, 0.9863]]}, "definitions": "The barrier for holes is the channel's valence edge less the insulator's, and that for electrons is the insulator's conduction edge less the channel's. By our own rule, the glass's valence edge passes over one filled level for every 20 anions, which in oxides usually puts it 0.2 to 0.7 eV under the highest, and with nitrogen can put it further. Its conduction edge passes over up to as many empty levels that are spread over fewer than ten atoms.", "run_times": ["r²SCAN and HSE06 on the channel's crystal in our DFT code (8 atoms): 44 s on 16 vCPUs (Intel Xeon).", "melt, quench and vibrations of the glass with PET-MAD, 6 runs (105 atoms): 914 to 1,838 s each on 4 vCPUs (AMD EPYC, Intel Xeon).", "r²SCAN relaxation of the glass in our DFT code, 6 runs (105 atoms): 167 to 313 s each on 16 vCPUs (AMD EPYC).", "levels of the glass in our DFT code, once with HSE06 and twice with dielectric-dependent PBE0, 6 runs (105 atoms): 193 to 270 s each on 16 vCPUs (AMD EPYC).", "melt and quench of the insulator on the channel with PET-MAD, 10 runs (239 atoms): 1,004 to 1,331 s each on 16 vCPUs (AMD EPYC).", "r²SCAN relaxation of the stack in our DFT code, 10 runs (239 atoms): 202 to 715 s each on 16 vCPUs (AMD EPYC, Intel Xeon)."]}